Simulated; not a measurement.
{"formula": "FeSn2Te2F2", "space_group": "P-4m2", "property": "relaxed structure and formation energy", "method": {"name": "r²SCAN", "program": "dft", "known_error": "On compounds other than oxides and halides in our tests, it missed measured formation enthalpies by 0.06 eV per atom and volumes by 1.6% on average. Its competing phases and elements may have used any of our builds. Put on one zero, their energies agreed within 0.13 meV per atom in nine of ten, but about one magnetic run in fifty ended in another state."}, "notes": ["A learned potential took the relaxation's first steps, and DFT finished it. No distortion of lower symmetry was looked for, except any that an order of spins or orbitals brings, so the crystal may be unstable against one.", "The hull is built from a list of measured and predicted phases of these elements, in the same method. Most of those were relaxed by a learned potential and then loosely by DFT, which in a few left the potential's cell as it was.", "In our tests the cohesive energies of 22 transition metals missed by 0.4 eV per atom on average, and a compound carries its elements' errors in proportion.", "A label such as F1 counts that element's sites, in the structure's order.", "Our list of phases has no other structure of this formula, so none was compared.", "r²SCAN can choose the wrong magnetic order, or give one to a crystal that really has none."], "caution": "Some of these results are doubtful; see the notes after them.", "structure": {"cell": {"a": 4.154, "c": 9.241}, "sites": [["Fe", "1a", 0, 0, 0], ["Sn", "2g", 0, 0.5, 0.346], ["Te", "2g", 0, 0.5, 0.8274], ["F", "1c", 0.5, 0.5, 0.5], ["F", "1d", 0, 0, 0.5]], "relaxed_in": "r²SCAN", "before_relaxation": {"source": "a calculated one from the Open Quantum Materials Database", "space_group": "P-4m2", "cell": {"a": 4.089, "c": 9.3}, "sites": [["Fe", "1a", 0, 0, 0], ["Sn", "2g", 0, 0.5, 0.3408], ["Te", "2g", 0, 0.5, 0.83], ["F", "1c", 0.5, 0.5, 0.5], ["F", "1d", 0, 0, 0.5]]}}, "values": {"formation_energy_eV_per_atom": -0.95, "energy_above_hull_meV_per_atom": 217, "cohesive_energy_eV_per_atom": 3.45, "band_gap_eV": 0.12, "gap_is_direct": false, "least_direct_gap_eV": 0.52, "density_g_per_cm3": 6.11, "volume_Å3_per_atom": 22.78, "magnetic_order": "antiferromagnetic", "kind_of_order_is_decided_in_this_method": true, "net_moment_μB_per_formula_unit": 0.0, "dimensions_of_bonding": 3, "is_polar": false, "nearest_neighbours_Å": {"Sn–F": 2.52, "Fe–Te": 2.62}, "neighbours": {"Fe": "4 Te at 2.62 Å [FeTe₄ tetrahedron, angles 105 to 112°]", "Sn": "4 F at 2.52 Å and 4 Te at 3.35 Å [SnF₄Te₄ square antiprism]", "Te": "2 Fe at 2.62 Å (105° apart) and 4 Sn at 3.35 Å", "F1": "4 Sn at 2.52 Å", "F2": "4 Sn at 2.52 Å"}, "shortest_distances_of_other_pairs_Å": {"Fe–Sn": 3.81}, "lowest_mixture_of_other_formulas": [{"formula": "SnTe", "space_group": "R3m", "share_of_atoms": 0.571, "formation_energy_eV_per_atom": -0.265, "structure_is_by_analogy": true}, {"formula": "FeF2", "space_group": "P4_2/mnm", "share_of_atoms": 0.429, "formation_energy_eV_per_atom": -2.369, "structure_is_from": "the Materials Project"}], "energy_above_that_mixture_meV_per_atom": 217}, "notes_on_the_results": {"notes": ["Through its 4 Te, Fe shares edges with 4 Sn, and corners with 4 Fe (Fe–Te–Fe 105°) and 8 Sn. Through its 4 Te and 4 F, Sn shares faces with 4 Sn, edges with 2 Fe and 4 Sn, and corners with 4 Fe and 4 Sn.", "The strongest bonds, judged by their lengths, form layers, but the longer bonds between those, of which the shortest is Sn–Te at 3.35 Å, add up to enough for the network to count as three-dimensional.", "The formation energy is relative to ferromagnetic bcc Fe, grey Sn, trigonal Te and F₂ molecules.", "Its gap is called direct or indirect in the zone of the magnetic cell, which is twice as large as the crystal's primitive cell and folds its bands. The calculation leaves out spin–orbit coupling, which may narrow or close its gap. In our tests on 257 tellurides, it took 0.2 eV off the gap in the median, and up to 0.6.", "Its bands and formation energy have no values with spin–orbit coupling, since the further runs for that didn't find the crystal's gap again, even without the coupling. Those runs have no gap, with the coupling or without it.", "Without a U, the gap in r²SCAN of a compound with moments on an open d shell can be several times too narrow."]}, "run_times": {"relaxation_and_ground_state": ["The learned potential PET-OMat, first guess at the structure, which DFT may not use (7 atoms): 8 s on 4 vCPUs (AMD EPYC).", "r²SCAN single point, 11 runs: from 7 s (7 atoms, 72 k-points, light settings) to 26 s (7 atoms, 256 k-points, spin-polarised) on 4 vCPUs (AMD EPYC), summing to 2.8 min.", "r²SCAN relaxation (7 atoms, 147 k-points, spin-polarised, 8 steps): 3.1 min on 4 vCPUs (AMD EPYC).", "r²SCAN relaxation, 4 runs (spin-polarised): from 12 s (7 atoms, 256 k-points, 2 steps) to 24 s (7 atoms, 256 k-points, 7 steps) on 16 vCPUs (AMD EPYC), summing to 70 s.", "r²SCAN single point with band energies, 3 runs (14 atoms, 147 k-points, spin-polarised): from 12 s (bands at 20 k-points) to 30 s (bands at 60 k-points) on 16 vCPUs (AMD EPYC), summing to 56 s.", "r²SCAN single point with band energies (14 atoms, 36 k-points, bands at 12 k-points, spin-polarised): 25 s on 4 vCPUs (AMD EPYC).", "r²SCAN+SOC single point with band energies (14 atoms, 36 k-points, bands at 12 k-points): 23 s on 16 vCPUs (AMD EPYC).", "Together these used 65 vCPU-minutes."]}}